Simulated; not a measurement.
{"formula": "AgZn2AlSe4", "space_group": "I-42m", "property": "electric field gradients and quadrupole couplings", "method": {"name": "r²SCAN", "program": "dft", "known_error": "In our tests on 74 crystals, 83 quadrupole couplings of various elements lay typically 10% from the measured ones, and within 25% four times in five, though small ones can be far off."}, "notes": ["The gradients are for atoms at rest. Vzz is the tensor's principal value of largest size. A coupling is the size of eQVzz/h, for the isotope's tabulated quadrupole moment Q (Stone, IAEA, INDC(NDS)-0833, 2021).", "The remaining notes are on the crystal's structure and ground state.", "r²SCAN puts Cu's and Ag's filled d levels too high, so such a compound's gap is typically 0.6 to 1.1 eV too narrow, and can close."], "values": {"sites": {"Ag": {"Vzz_1e21_V_per_m2": 2.5, "asymmetry": 0.0}, "Zn": {"Vzz_1e21_V_per_m2": 1.07, "asymmetry": 0.0, "isotope": "67Zn", "quadrupole_coupling_size_MHz": 3.15, "highest_NQR_line_MHz": 0.944}, "Al": {"Vzz_1e21_V_per_m2": -0.65, "asymmetry": 0.0, "Vzz_axis": "along c", "isotope": "27Al", "quadrupole_coupling_size_MHz": 2.32, "highest_NQR_line_MHz": 0.696}, "Se": {"Vzz_1e21_V_per_m2": -10.2, "asymmetry": 0.28}}}, "structure": {"cell": {"a": 5.814, "c": 11.204}, "sites": [["Ag", "2a", 0, 0, 0], ["Zn", "4d", 0, 0.5, 0.25], ["Al", "2b", 0, 0, 0.5], ["Se", "8i", 0.2328, 0.2328, 0.3714]], "relaxed_in": "r²SCAN", "starting_structure": "a calculated one, made by putting other elements into a structure from the Materials Project or the Crystallography Open Database and relaxing it with the learned potential PET-OMat"}, "ground_state": {"method": "r²SCAN", "program": "dft", "energy_above_hull_meV_per_atom": 10, "magnetic_order": "none"}, "notes_on_the_results": {"notes": ["By Löwdin's projections, Al's p orbital along the axis of Vzz holds 0.58 electrons, and the two across it 0.54 each on average. These counts move charge from anions to cations, so they compare only between sites with like neighbours, and to about 0.03 electron. So small an imbalance says little about the gradient."]}, "run_times": {"this_property": ["r²SCAN single point with electric field gradients (8 atoms, 200 k-points): 15 s on 4 vCPUs (AMD EPYC).", "r²SCAN single point (8 atoms, 200 k-points): 8 s on 4 vCPUs (AMD EPYC).", "Together these used 92 vCPU-seconds."]}}